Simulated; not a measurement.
{"material": "amorphous Tm₀.₇La₀.₃O₁.₂₉N₀.₁₄ on GaN", "family": "amorphous insulators on GaN and silicon carbide", "design": {"channel": "GaN", "host": "Tm", "guest": "La", "share": 0.3, "nitrogen": 0.1}, "what": "one cell of amorphous Tm₀.₇La₀.₃O₁.₂₉N₀.₁₄", "formula": "La12Tm28N6O51", "method": "Quenched from the melt with the learned potential PET-MAD, which also gave the vibrations, and relaxed with its cell in r²SCAN (our DFT code). The gap with vibrations is from one snapshot, so its difference from the gap at rest is noisy. A gap is at Γ. It passes over one filled level for every 20 anions, and up to as many empty ones that are spread over fewer than ten atoms. The optical permittivity is from r²SCAN in VASP.", "check_against_measurements": {"summary": "Barriers for holes were compared with 18 photoemission values from three groups, mostly of simple oxides on GaN. A change of insulator within one group's values was 0.63 eV off, against 1.03 eV for predicting no change, but among the metal oxides alone it was hardly better than predicting no change. Barriers for electrons failed the same check (1.6 eV off, no better than no change), and oxynitrides, the interface's own dipole and the other properties are unchecked.", "properties": {"barrier for holes": {"bar": "missed, with an error in a change of 0.63 eV, where 0.5 was allowed and predicting no change gives 1.03", "least_change_taken_as_resolved": "0.65 eV"}}, "failed": {"barrier for electrons": "an error in a change of 1.63 eV, against a bar of 0.50 and 1.60 for predicting no change"}}, "known_limit": "Against 12 measured cases on GaN and SiC, ten of this method's conduction edges were within about 0.8 eV, as often high as low. MgO's was about 3 eV too low, and that of an oxide of Al and Ti 1.5 eV too high. So a change in the barrier for electrons between insulators was no better than predicting none. Where our DFT code holds a lanthanide's 4f shell in the core, it uses pslibrary's PAW files with an added f projector. That projector was set by agreement with VASP, so a repeat in VASP isn't wholly independent.", "caveats": ["The learned potential treated Tm as Lu. DFT has Tm with its 4f shell in the core, so the edges leave out any 4f levels.", "By our own rule, a cell is partly crystallised if its cations' strongest Bragg peak is over half a perfect crystal's. Glassy ones have 0.15 to 0.4 of it, and some lie between.", "The hybrid's gaps of these glasses can miss those of real films by about 2 eV either way. Silica's is 9.9 eV against a measured 8.9 (Afanas'ev and Stesmans, 2000), and MgO's barriers on GaN are 2.3 eV for holes and 0.1 for electrons, against a measured 1.2 and 2.8 (Supardan and colleagues, 2019)."], "quench_ps": 14.4, "partly_crystallised": false, "density_g_cm3": 7.95, "optical_permittivity_zz": 4.209, "gap_ev": {"r2scan": 2.973, "hse06": 3.793, "dielectric_dependent_pbe0": 4.424, "dielectric_dependent_pbe0_with_vibrations": 4.031}, "cations": {"La": {"anions_around": 6.5, "median_bond_angstrom": 2.483}, "Tm": {"anions_around": 5.893, "median_bond_angstrom": 2.244}}, "largest_force_left_ev_angstrom": 0.047, "structure_from_learned_potential": {"lattice_angstrom": [[11.441, 0.0, 0.0], [0.0, 11.441, 0.0], [0.0, 0.0, 11.441]], "sites_fractional": [["O", 0.6538, 0.5261, 0.8385], ["Tm", 0.1556, 0.3306, 0.0269], ["N", 0.2988, 0.4625, 0.4337], ["O", 0.0808, 0.2136, 0.6529], ["Tm", 0.431, 0.3737, 0.0528], ["Tm", 0.0799, 0.7679, 0.2782], ["N", 0.0258, 0.9432, 0.3277], ["Tm", 0.9595, 0.5173, 0.1913], ["O", 0.7177, 0.8385, 0.1201], ["O", 0.8312, 0.3124, 0.8833], ["La", 0.3743, 0.8771, 0.465], ["O", 0.5468, 0.7383, 0.3075], ["Tm", 0.5447, 0.8977, 0.1986], ["O", 0.1095, 0.4797, 0.626], ["O", 0.0349, 0.7404, 0.5455], ["La", 0.306, 0.0825, 0.0978], ["La", 0.7058, 0.2053, 0.7455], ["Tm", 0.4938, 0.425, 0.7666], ["O", 0.7255, 0.2784, 0.1006], ["Tm", 0.6025, 0.6271, 0.4597], ["O", 0.8846, 0.7314, 0.2787], ["O", 0.7802, 0.59, 0.4858], ["Tm", 0.7245, 0.4305, 0.9767], ["La", 0.4434, 0.9063, 0.8969], ["N", 0.6157, 0.7983, 0.8365], ["O", 0.9115, 0.5812, 0.7842], ["O", 0.2219, 0.9781, 0.5656], ["O", 0.8004, 0.4603, 0.2767], ["O", 0.0036, 0.3434, 0.144], ["Tm", 0.4685, 0.1421, 0.3503], ["Tm", 0.7116, 0.0875, 0.4477], ["O", 0.281, 0.6867, 0.6307], ["La", 0.7114, 0.645, 0.2016], ["N", 0.4068, 0.5865, 0.8483], ["N", 0.4044, 0.8942, 0.7004], ["O", 0.7506, 0.0504, 0.633], ["O", 0.0687, 0.664, 0.1221], ["O", 0.5418, 0.2772, 0.6535], ["O", 0.7625, 0.0764, 0.9394], ["Tm", 0.1942, 0.3903, 0.2992], ["Tm", 0.1765, 0.603, 0.4937], ["La", 0.0314, 0.0434, 0.5577], ["La", 0.0423, 0.9913, 0.921], ["O", 0.579, 0.5082, 0.0916], ["O", 0.2847, 0.4554, 0.1398], ["O", 0.4959, 0.018, 0.0621], ["Tm", 0.6504, 0.8892, 0.6535], ["O", 0.4648, 0.7557, 0.0803], ["Tm", 0.0015, 0.639, 0.95], ["Tm", 0.458, 0.6937, 0.6901], ["O", 0.2061, 0.2185, 0.199], ["O", 0.6568, 0.0344, 0.2707], ["O", 0.5423, 0.0864, 0.8256], ["O", 0.563, 0.3211, 0.9212], ["O", 0.0899, 0.2896, 0.4167], ["O", 0.841, 0.5668, 0.0479], ["O", 0.7923, 0.7644, 0.6463], ["Tm", 0.751, 0.8857, 0.9441], ["La", 0.3851, 0.6191, 0.2367], ["O", 0.2343, 0.958, 0.9136], ["O", 0.4892, 0.2487, 0.1762], ["O", 0.917, 0.8154, 0.9098], ["La", 0.4089, 0.1151, 0.6629], ["O", 0.0379, 0.9347, 0.7263], ["O", 0.3899, 0.9861, 0.2788], ["Tm", 0.8828, 0.2064, 0.0315], ["O", 0.9271, 0.0462, 0.118], ["La", 0.9006, 0.387, 0.4541], ["Tm", 0.6019, 0.1564, 0.0084], ["O", 0.3612, 0.2238, 0.4821], ["Tm", 0.4747, 0.3866, 0.494], ["O", 0.3185, 0.2463, 0.983], ["O", 0.6078, 0.2597, 0.4047], ["O", 0.5226, 0.0343, 0.5016], ["Tm", 0.2184, 0.8546, 0.7139], ["O", 0.8696, 0.1827, 0.41], ["Tm", 0.6427, 0.3554, 0.2523], ["O", 0.5463, 0.7794, 0.5459], ["Tm", 0.7534, 0.5582, 0.6835], ["O", 0.5432, 0.4943, 0.3395], ["O", 0.0504, 0.2001, 0.9401], ["O", 0.7828, 0.9112, 0.4327], ["O", 0.061, 0.5311, 0.3474], ["Tm", 0.5484, 0.6477, 0.9486], ["Tm", 0.2098, 0.3268, 0.565], ["Tm", 0.9625, 0.7549, 0.7237], ["La", 0.9925, 0.3634, 0.7672], ["O", 0.3184, 0.3808, 0.7115], ["La", 0.0308, 0.1406, 0.2786], ["O", 0.1107, 0.4724, 0.9103], ["O", 0.8221, 0.3827, 0.6411], ["O", 0.2501, 0.728, 0.3525], ["Tm", 0.837, 0.9291, 0.249], ["Tm", 0.8689, 0.7533, 0.4684], ["O", 0.1264, 0.7122, 0.8188], ["Tm", 0.2289, 0.5495, 0.7774], ["N", 0.5448, 0.5335, 0.6094]]}, "structure_after_r2scan": {"lattice_angstrom": [[11.551, -0.079, 0.114], [-0.079, 11.197, -0.072], [0.114, -0.072, 11.787]], "sites_fractional": [["O", 0.6508, 0.5239, 0.8365], ["Tm", 0.1546, 0.3286, 0.0229], ["N", 0.299, 0.4653, 0.4228], ["O", 0.0719, 0.2149, 0.637], ["Tm", 0.4313, 0.3712, 0.0585], ["Tm", 0.0857, 0.762, 0.2718], ["N", 0.0235, 0.9412, 0.3279], ["Tm", 0.9524, 0.5215, 0.1913], ["O", 0.7198, 0.8336, 0.1229], ["O", 0.8304, 0.3103, 0.8804], ["La", 0.3867, 0.8726, 0.4593], ["O", 0.5421, 0.7483, 0.3215], ["Tm", 0.548, 0.8976, 0.1973], ["O", 0.1111, 0.4809, 0.6218], ["O", 0.0442, 0.7532, 0.5574], ["La", 0.3123, 0.0846, 0.1204], ["La", 0.7073, 0.2105, 0.74], ["Tm", 0.4902, 0.4226, 0.7669], ["O", 0.7195, 0.2761, 0.0923], ["Tm", 0.6144, 0.6367, 0.4652], ["O", 0.8827, 0.7243, 0.2807], ["O", 0.7898, 0.5866, 0.4951], ["Tm", 0.7231, 0.4314, 0.9725], ["La", 0.4279, 0.9062, 0.8988], ["N", 0.611, 0.8018, 0.8433], ["O", 0.9082, 0.5802, 0.7873], ["O", 0.2218, 0.9745, 0.548], ["O", 0.7983, 0.4583, 0.2787], ["O", 0.9995, 0.3463, 0.135], ["Tm", 0.4662, 0.1465, 0.3582], ["Tm", 0.7102, 0.0813, 0.4488], ["O", 0.2869, 0.6781, 0.6217], ["La", 0.7054, 0.6415, 0.202], ["N", 0.4034, 0.589, 0.8435], ["N", 0.3867, 0.897, 0.7089], ["O", 0.7523, 0.0522, 0.6311], ["O", 0.0626, 0.6675, 0.1158], ["O", 0.545, 0.2784, 0.6515], ["O", 0.7613, 0.0728, 0.9351], ["Tm", 0.1881, 0.3993, 0.2913], ["Tm", 0.1771, 0.6055, 0.4902], ["La", 0.0315, 0.0346, 0.5495], ["La", 0.0545, 0.9867, 0.9283], ["O", 0.5826, 0.5043, 0.0935], ["O", 0.2863, 0.46, 0.1375], ["O", 0.502, 0.0115, 0.0588], ["Tm", 0.6555, 0.8915, 0.6709], ["O", 0.4736, 0.7447, 0.0922], ["Tm", 0.0035, 0.6353, 0.9471], ["Tm", 0.4566, 0.6969, 0.6914], ["O", 0.1933, 0.2247, 0.196], ["O", 0.6662, 0.0269, 0.2764], ["O", 0.5435, 0.0807, 0.8189], ["O", 0.558, 0.3228, 0.919], ["O", 0.0838, 0.2988, 0.4095], ["O", 0.839, 0.567, 0.05], ["O", 0.7956, 0.7661, 0.6476], ["Tm", 0.7513, 0.8823, 0.9516], ["La", 0.3935, 0.615, 0.2471], ["O", 0.2352, 0.961, 0.982], ["O", 0.4825, 0.2494, 0.1851], ["O", 0.9174, 0.8149, 0.9102], ["La", 0.4092, 0.1165, 0.661], ["O", 0.0457, 0.9411, 0.7309], ["O", 0.3988, 0.9837, 0.2849], ["Tm", 0.8801, 0.2037, 0.0273], ["O", 0.9249, 0.0423, 0.1149], ["La", 0.8953, 0.3864, 0.4566], ["Tm", 0.6, 0.1522, 0.9919], ["O", 0.3598, 0.2256, 0.4861], ["Tm", 0.4755, 0.3932, 0.4949], ["O", 0.3187, 0.2432, 0.9891], ["O", 0.6078, 0.2616, 0.4036], ["O", 0.5197, 0.0385, 0.502], ["Tm", 0.2076, 0.8431, 0.6826], ["O", 0.8649, 0.1842, 0.4084], ["Tm", 0.6435, 0.3503, 0.2499], ["O", 0.5536, 0.7882, 0.5576], ["Tm", 0.7538, 0.5584, 0.6853], ["O", 0.5516, 0.4999, 0.3434], ["O", 0.047, 0.1997, 0.9336], ["O", 0.7914, 0.9075, 0.4332], ["O", 0.0623, 0.552, 0.3404], ["Tm", 0.5442, 0.6463, 0.9473], ["Tm", 0.2065, 0.3255, 0.5541], ["Tm", 0.959, 0.7601, 0.7307], ["La", 0.9914, 0.3595, 0.764], ["O", 0.3193, 0.3794, 0.6979], ["La", 0.0217, 0.1434, 0.2755], ["O", 0.1108, 0.4698, 0.9024], ["O", 0.822, 0.3787, 0.6426], ["O", 0.2536, 0.7303, 0.3516], ["Tm", 0.8379, 0.9227, 0.2505], ["Tm", 0.8816, 0.7533, 0.4697], ["O", 0.1258, 0.7129, 0.8124], ["Tm", 0.2278, 0.5469, 0.7698], ["N", 0.5503, 0.5378, 0.6093]]}, "run_times": ["r²SCAN and HSE06 on the channel's crystal in our DFT code (4 atoms): 11 s on 16 vCPUs (Intel Xeon).", "melt, quench and vibrations of the glass with PET-MAD, 6 runs (97 atoms): 993 to 2,987 s each on 4 vCPUs (AMD EPYC, Intel Xeon).", "r²SCAN relaxation of the glass in our DFT code, 6 runs (97 atoms): 182 to 923 s each on 16 vCPUs (AMD EPYC, Intel Xeon).", "levels of the glass in our DFT code, once with HSE06 and twice with dielectric-dependent PBE0, 6 runs (97 atoms): 268 to 730 s each on 16 vCPUs (AMD EPYC, Intel Xeon).", "melt and quench of the insulator on the channel with PET-MAD, 10 runs (281 atoms): 1,071 to 1,629 s each on 16 vCPUs (AMD EPYC).", "r²SCAN relaxation of the stack in our DFT code, 10 runs (371 atoms): 504 to 968 s each on 16 vCPUs (AMD EPYC, Intel Xeon)."]}